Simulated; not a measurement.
{"reaction": "[Hf(OH)₄(H₂O)₂] + C₆H₉NO₆ ⇌ [Hf(C₆H₆NO₆)(OH)(H₂O)₃] + 2 H₂O", "what": "Exchange of hydroxide, oxide or water for C₆H₉NO₆, to give Hf(IV) with 1 × nitrilotriacetate, at a net charge of 0", "ligand": {"name": "nitrilotriacetate", "as_a_neutral_molecule": "C₆H₉NO₆", "SMILES_without_its_movable_protons,_and_with_its_donors_numbered": "[N:1](CC([O-:4])=[O:5])(CC([O-:6])=[O:7])CC([O-:2])=[O:3]"}, "about": "An equilibrium in water at 25 °C and infinite dilution, of the sort that decides what wet etches, cleans and polishes dissolve and keep in solution. A complex here has one central atom, and is given in its lowest form found, with whatever number of bound waters that has. Ions and ligands are crossed to fill series, so many of these species would really precipitate, polymerise or react further, or form too slowly to be seen, and none of that is considered.", "series": ["Exchange of hydroxide, oxide or water for C₆H₉NO₆, to give M(IV) with 1 × nitrilotriacetate, at a net charge of 0", "Exchange of hydroxide, oxide or water for L, with a charge of 0, to give Hf(IV) with 1 × L, at a net charge of 0", "Exchange of hydroxide, oxide or water for C₆H₉NO₆, to give Hf(IV) with n × nitrilotriacetate, at a net charge of 0", "Exchange of hydroxide, oxide or water for C₆H₉NO₆, to give Hf(IV) with 1 × nitrilotriacetate, at a net charge of q"], "method": {"solvent": "There are two models of the water, both inside a continuum. The fuller one gives each solute 12 explicit outer waters, beyond any that are bound to its centre. The other has no outer waters. The continuum has no hydrogen bonds, and hydrates small or highly charged ions too weakly, so without outer waters a reaction that neutralises charge is often too favourable by many powers of ten.", "structures": "The learned potential OrbMol-v2, with a cheap continuum and corrections from DFT, searched the number of bound waters, the donors, the protons' places, the shape and the conformation. The lowest forms were then relaxed in B3LYP-D4 by PySCF, in C-PCM water with SMD's radii, with def2-SVP on H to F, def2-TZVP on heavier atoms (less the main groups' f functions), and diffuse functions on N, chalcogens and halogens. They were ranked by their free energy in ωB97M-V, the main method, less 8 kJ/mol for each bound water, which is our estimate of its gain from outer waters. The lowest was given outer waters, as were any close second and any likely form with one or two more bound waters, which may last only among outer ones. The lowest of those was then taken, by that method and the potential's vibrations, or by DFT's own where those were in doubt. It's used in every method. The model with no outer waters uses the form from which that cluster was begun, which needn't be its own lowest. Except under its clusters, a species is described below as it is with no outer waters.", "outer_waters": "The learned potential searched about 250 arrangements of the outer waters on that form, and B3LYP-D4 relaxed the whole of the likeliest cluster in which the solute keeps its protons and ligands. Its vibrations are from one-sided differences of DFT's forces, less the potential's estimate of their anharmonic error. A solute X has the chemical potential of X(H₂O)₁₂, less that of (H₂O)₁₂ at a twelfth of the liquid's concentration. One minimum so stands for the liquid's many arrangements. Bound waters may come off as it relaxes, which leaves more than 12 outer ones, and those further ones are subtracted at water's own chemical potential. The solute's conformation isn't searched again among the waters, so it may keep an inner hydrogen bond that they would really open. A free ligand, or an ion with only water's ligands, usually has the mean of two or three independent searches. Any CCSD(T) value with outer waters is ωB97M-V's, plus what CCSD(T) changes in the reaction without them, in which each proton is for this counted as H₃O⁺ less H₂O. There is none if a species has another form among the waters.", "free_energies": "All methods share the terms for nuclear motion: a rigid rotor with B3LYP-D4's unscaled harmonic vibrations, from differences of its forces, with Grimme's free-rotor entropy for modes under about 100 cm⁻¹. Small imaginary wavenumbers, which waters' nearly free turns often give, count as real. The terms include the spin's multiplicity and the symmetry number, which for a complex and its clusters is that of its donors on the nearest ideal polyhedron, halved if it's chiral and its ligand isn't. A linear complex has the whole molecule's, if that is larger. Other forms, conformers and orbital degeneracy aren't counted. Solutes are at 1 mol/L, and water is the pure liquid.", "stand_ins": "So it searched again, with a closed-shell element standing in for the centre, for the outer waters of [Hf(OH)₄(H₂O)₂], and for the outer waters of [Hf(C₆H₆NO₆)(OH)(H₂O)₃]. DFT relaxed both results with the real element, and the second was taken if it was clearly lower or a new form.", "open_forms": "Where one of the free ligand's lowest forms was closed by a hydrogen bond from an acidic OH, its open conformers were searched too, and the lowest was also given outer waters, unless it lay far higher.", "energies": "Final energies are single points by PySCF, in the def2-TZVPD basis with density fitting, in SMD's continuum of water at 25 °C, with SMD18's radii for Br and I and at least 2 Å for each metal. Elements past Kr have def2's scalar-relativistic core potentials, and there is no other relativity, no spin–orbit coupling and no counterpoise correction. The second continuum is C-PCM, with 1.2 times the van der Waals radii (1.32 Å for H, and at least 2.4 Å for metals) and no surface tensions. The values in a vacuum are on the same structures. There most ions with two or more negative charges don't bind their last electrons, which only the basis holds in.", "water": "With outer waters, a water molecule's chemical potential is the step from (H₂O)₁₂ to (H₂O)₁₃, by the means of about 16 searches of each. Without them, it's that of one molecule in the continuum, at 55.34 mol/L.", "properties": "Charges, spins and Wiberg's bond orders are of ωB97M-V's orbitals in SMD, in intrinsic atomic orbitals that are built on the free atoms' Hartree–Fock orbitals. The frontier levels are that calculation's too, where the lowest empty one is often a diffuse state, and the dipole is about the centre of mass.", "tests": "Of 464 species that were searched again with twice the starts, 13 came out over 14 kJ/mol lower with outer waters, which is 2.5 powers of ten in a constant, and 13 as much higher. The largest fall was 25 kJ/mol. Of 925 searches of outer waters on ions that had several, 1 ended over 25 kJ/mol above their middle one, or the lower of two. Such a stray is left out, but wouldn't be noticed in a complex with a ligand, which nearly always has only one. In 189 reactions with no outer waters, ωB97M-V/def2-QZVPPD was 2.9 kJ/mol from the main method on average (4.2% of their free energies' mean size). In 189 reactions with no outer waters, ωB97M-V by Psi4 was 0.9 kJ/mol from the main method on average (1.3% of their free energies' mean size).", "runs": "The runs below include those on rival forms, whose warnings needn't apply to the forms that are used."}, "doubts": ["Some of these results are doubtful; see the notes after them."], "results": [{"model": "with 12 outer waters", "equation": "[Hf(OH)₄(H₂O)₂] + C₆H₉NO₆ ⇌ [Hf(C₆H₆NO₆)(OH)(H₂O)₃] + 2 H₂O", "known_error": "We found too few measured constants of this sort to check it. As a rough guide, this is the check of our binding constants. Against 553 binding constants that were measured, or follow from measured constants, ωB97M-V's values with 12 outer waters were 2.5 powers of ten off on average (50% of their mean size), with a mean error of +1.8.", "scatter": "Independent searches of one solute's outer waters scatter by about 6 kJ/mol, which here is a standard deviation of about 1.3 in the value.", "log₁₀ K of exchange": {"ωB97M-V": 18.6, "PBE0-D3(BJ)": 15.6, "r²SCAN-D4": 14.8}, "agreement": "The 3 methods agree in sign, and span 3.8, or 20% of ωB97M-V's value. They share the structures and the model of the water, whose errors aren't in that spread."}, {"model": "with no outer waters", "equation": "[Hf(OH)₄(H₂O)₂] + C₆H₉NO₆ ⇌ [Hf(C₆H₆NO₆)(OH)(H₂O)₃] + 2 H₂O", "known_error": "We found too few measured constants of this sort to check it. As a rough guide, this is the check of our binding constants. Against 553 binding constants that were measured, or follow from measured constants, ωB97M-V's values with no outer waters were 9.3 powers of ten off on average (185% of their mean size), with a mean error of +9.3.", "log₁₀ K of exchange": {"ωB97M-V": 22.2, "PBE0-D3(BJ)": 20.4, "r²SCAN-D4": 19.9, "LC-ωPBE-D3(BJ)": 22.2}, "agreement": "The 4 methods agree in sign, and span 2.3, or 10% of ωB97M-V's value. They share the structures and the model of the water, whose errors aren't in that spread.", "in_another_continuum": {"ωB97M-V in C-PCM": 23.8}}], "free_energy's_parts_kJ_per_mol": {"ωB97M-V energy in a vacuum": -219.0, "ωB97M-V SMD solvation": 83.3, "B3LYP-D4 nuclear motion, with spin and symmetry": 9.0, "total with no outer waters": -126.7, "ωB97M-V change to the model with outer waters": 20.3, "total with 12 outer waters": -106.4}, "species": [{"species": "[Hf(OH)₄(H₂O)₂]", "spin": "singlet", "coordination_number": 6, "shape": "distorted octahedral", "opposite_each_other": ["H₂O and OH", "H₂O and OH", "OH and OH"], "bonds_to_the_centre": [{"donor": "OH", "B3LYP-D4_lengths_Å": [2.021, 2.024, 2.038, 2.04], "ωB97M-V_bond_orders": [0.82, 0.81, 0.76, 0.76]}, {"donor": "H₂O", "B3LYP-D4_lengths_Å": [2.356, 2.368], "ωB97M-V_bond_orders": [0.29, 0.28]}], "ωB97M-V_charges_e": {"Hf": 1.69, "H₂O, on average": 0.17, "OH, on average": -0.51}, "most_positive_proton": {"on": "O", "ωB97M-V_charge_e": 0.435, "B3LYP-D4_bond_length_Å": 0.971}, "ωB97M-V_levels_eV": {"highest filled": -10.552, "lowest empty": 0.599}, "ωB97M-V_dipole_D": 15.72, "ωB97M-V_SMD_solvation_energy_kJ_per_mol": -217.2, "B3LYP-D4_zero_point_energy_kJ_per_mol": 253.5, "symmetry_number": 2, "searched": {"relaxations by the learned potential": 264, "constitutions ranked by DFT": 9, "forms that DFT began to relax": 6}, "other_forms": [{"form": "[Hf(OH)₄(H₂O)]", "spin": "singlet", "shape": "trigonal bipyramidal", "donors": {"OH": 4, "H₂O": 1}, "free_energy_above_it_with_no_outer_waters_kJ_per_mol": {"ωB97M-V": 10.7, "PBE0-D3(BJ)": 4.7, "r²SCAN-D4": 11.2, "LC-ωPBE-D3(BJ)": 7.1}}], "its_clusters_with_outer_waters": [{"hydrogen_bonds_given_to_the_outer_waters": 7, "hydrogen_bonds_taken_from_them": 5, "ωB97M-V_charge_on_them_e": 0.03, "B3LYP-D4_bonds_to_the_centre_Å": {"OH": [1.998, 2.036, 2.067, 2.097], "H₂O": [2.283, 2.369]}, "ωB97M-V_chemical_potential_less_that_with_no_outer_waters_kJ_per_mol": -18.2}, {"hydrogen_bonds_given_to_the_outer_waters": 8, "hydrogen_bonds_taken_from_them": 5, "ωB97M-V_charge_on_them_e": 0.0, "B3LYP-D4_bonds_to_the_centre_Å": {"OH": [2.013, 2.021, 2.071, 2.114], "H₂O": [2.293, 2.334]}, "ωB97M-V_chemical_potential_less_that_with_no_outer_waters_kJ_per_mol": -17.4}, {"hydrogen_bonds_given_to_the_outer_waters": 6, "hydrogen_bonds_taken_from_them": 4, "ωB97M-V_charge_on_them_e": 0.13, "B3LYP-D4_bonds_to_the_centre_Å": {"OH": [2.0, 2.057, 2.061, 2.087], "H₂O": [2.28, 2.326]}, "ωB97M-V_chemical_potential_less_that_with_no_outer_waters_kJ_per_mol": -18.5}]}, {"species": "C₆H₉NO₆", "spin": "singlet", "the_ligands'_movable_protons_are_on": {"amine N": 1, "carboxyl O": 2}, "most_positive_proton": {"on": "O", "ωB97M-V_charge_e": 0.44, "B3LYP-D4_bond_length_Å": 0.978}, "ωB97M-V_most_negative_donor's_charge_e": -0.74, "ωB97M-V_levels_eV": {"highest filled": -10.055, "lowest empty": 0.799}, "ωB97M-V_dipole_D": 18.08, "ωB97M-V_SMD_solvation_energy_kJ_per_mol": -207.7, "B3LYP-D4_zero_point_energy_kJ_per_mol": 438.0, "symmetry_number": 1, "searched": {"relaxations by the learned potential": 792, "constitutions ranked by DFT": 6, "forms that DFT began to relax": 19}, "other_forms": [{"form": "C₆H₉NO₆", "spin": "singlet", "the_ligands'_movable_protons_are_on": {"carboxyl O": 3}, "conformation": "closed by a hydrogen bond from an acidic OH to another of its oxygens", "free_energy_above_it_with_no_outer_waters_kJ_per_mol": {"ωB97M-V": -0.8, "PBE0-D3(BJ)": -2.8, "r²SCAN-D4": 4.7, "LC-ωPBE-D3(BJ)": -1.5}}], "forms_compared_with_outer_waters": {"about": "Each is from its own search, and as DFT left it. Their free energies are by ωB97M-V and the learned potential's vibrations, and are unsure by about 10 kJ/mol. ", "forms": [{"form": "C₆H₉NO₆", "spin": "singlet", "the_ligands'_movable_protons_are_on": {"amine N": 1, "carboxyl O": 2}, "free_energy_kJ_per_mol": 0}, {"form": "C₆H₉NO₆", "spin": "singlet", "the_ligands'_movable_protons_are_on": {"carboxyl O": 3}, "conformation": "closed by a hydrogen bond from an acidic OH to another of its oxygens", "free_energy_kJ_per_mol": 10}]}, "its_clusters_with_outer_waters": [{"hydrogen_bonds_given_to_the_outer_waters": 2, "hydrogen_bonds_taken_from_them": 4, "ωB97M-V_charge_on_them_e": 0.02, "ωB97M-V_chemical_potential_less_that_with_no_outer_waters_kJ_per_mol": -20.0}, {"hydrogen_bonds_given_to_the_outer_waters": 2, "hydrogen_bonds_taken_from_them": 4, "ωB97M-V_charge_on_them_e": 0.05, "ωB97M-V_chemical_potential_less_that_with_no_outer_waters_kJ_per_mol": -14.6}, {"hydrogen_bonds_given_to_the_outer_waters": 2, "hydrogen_bonds_taken_from_them": 4, "ωB97M-V_charge_on_them_e": 0.06, "ωB97M-V_chemical_potential_less_that_with_no_outer_waters_kJ_per_mol": -15.2}]}, {"species": "[Hf(C₆H₆NO₆)(OH)(H₂O)₃]", "spin": "singlet", "coordination_number": 8, "shape": "dodecahedral", "bonds_to_the_centre": [{"donor": "carboxyl O of C₆H₆NO₆", "B3LYP-D4_lengths_Å": [2.139, 2.172, 2.189], "ωB97M-V_bond_orders": [0.52, 0.48, 0.45]}, {"donor": "amine N of C₆H₆NO₆", "B3LYP-D4_lengths_Å": [2.476], "ωB97M-V_bond_orders": [0.32]}, {"donor": "OH", "B3LYP-D4_lengths_Å": [2.026], "ωB97M-V_bond_orders": [0.8]}, {"donor": "H₂O", "B3LYP-D4_lengths_Å": [2.278, 2.324, 2.366], "ωB97M-V_bond_orders": [0.36, 0.34, 0.3]}], "ωB97M-V_charges_e": {"Hf": 1.7, "C₆H₆NO₆": -1.81, "OH": -0.48, "H₂O, on average": 0.2}, "most_positive_proton": {"on": "O", "ωB97M-V_charge_e": 0.444, "B3LYP-D4_bond_length_Å": 0.972}, "ωB97M-V_levels_eV": {"highest filled": -10.124, "lowest empty": 0.571}, "ωB97M-V_dipole_D": 16.46, "ωB97M-V_SMD_solvation_energy_kJ_per_mol": -280.0, "B3LYP-D4_zero_point_energy_kJ_per_mol": 576.1, "symmetry_number": 0.5, "searched": {"relaxations by the learned potential": 308, "constitutions ranked by DFT": 32, "forms that DFT began to relax": 9}, "other_forms": [{"form": "[Hf(C₆H₆NO₆)(OH)(H₂O)₂]", "spin": "singlet", "shape": "capped octahedral", "donors": {"amine N of C₆H₆NO₆": 1, "carboxyl O of C₆H₆NO₆": 3, "OH": 1, "H₂O": 2}, "free_energy_above_it_with_no_outer_waters_kJ_per_mol": {"ωB97M-V": -2.3, "PBE0-D3(BJ)": -10.8, "r²SCAN-D4": -1.7, "LC-ωPBE-D3(BJ)": -9.0}}, {"form": "[Hf(C₆H₆NO₆)(OH)(H₂O)]", "spin": "singlet", "shape": "octahedral", "donors": {"amine N of C₆H₆NO₆": 1, "carboxyl O of C₆H₆NO₆": 3, "H₂O": 1, "OH": 1}, "free_energy_above_it_with_no_outer_waters_kJ_per_mol": {"ωB97M-V": 20.7, "PBE0-D3(BJ)": 5.9, "r²SCAN-D4": 22.5, "LC-ωPBE-D3(BJ)": 8.5}}], "B3LYP-D4_harmonic_wavenumbers_cm⁻¹": "51 63 67 79 90 108 112 120 127 152 163 172 183 189 202 205 225 233 234 253 268 276 290 302 311 314 330 346 359 392 401 414 459 495 501 528 553 558 575 576 607 631 642 730 732 740 749 928 938 963 976 980 993 1026 1129 1137 1233 1279 1312 1326 1336 1362 1368 1386 1401 1418 1428 1454 1558 1580 1593 1652 1665 1678 3067 3071 3076 3126 3132 3136 3726 3739 3755 3801 3820 3824 3838", "B3LYP-D4_atoms_Å": "Hf 0.000 0.000 0.000; N 1.004 2.264 0.000; C -0.047 3.257 -0.337; C -1.454 2.775 -0.014; O -1.598 1.496 0.031; O -2.375 3.586 0.124; C 2.044 2.247 -1.048; C 1.579 1.411 -2.234; O 0.660 0.538 -1.962; O 2.086 1.550 -3.348; C 1.558 2.499 1.350; C 0.765 1.772 2.431; O 0.838 2.141 3.608; O 0.083 0.752 2.035; H 0.150 4.224 0.148; H -0.046 3.432 -1.423; H 2.946 1.757 -0.656; H 2.322 3.261 -1.376; H 1.621 3.572 1.583; H 2.575 2.086 1.397; O 1.906 -0.467 0.504; O -1.345 -1.298 1.301; O 0.256 -2.174 -0.779; O -1.782 -0.655 -1.411; H 2.505 -0.848 -0.153; H -1.751 -0.880 2.078; H -2.020 -1.866 0.895; H 1.140 -2.539 -0.943; H -0.350 -2.606 -1.401; H -2.444 0.058 -1.379; H -1.545 -0.748 -2.349", "forms_compared_with_outer_waters": {"about": "Each is from its own search, and as DFT left it. Their free energies are by ωB97M-V and the learned potential's vibrations, and are unsure by about 10 kJ/mol. ", "forms": [{"form": "[Hf(C₆H₆NO₆)(OH)(H₂O)₃]", "spin": "singlet", "shape": "dodecahedral", "donors": {"amine N of C₆H₆NO₆": 1, "carboxyl O of C₆H₆NO₆": 3, "OH": 1, "H₂O": 3}, "free_energy_kJ_per_mol": 0}, {"form": "[Hf(C₆H₆NO₆)(OH)(H₂O)₂]", "spin": "singlet", "shape": "capped trigonal prismatic", "donors": {"amine N of C₆H₆NO₆": 1, "carboxyl O of C₆H₆NO₆": 3, "OH": 1, "H₂O": 2}, "free_energy_kJ_per_mol": 12}]}, "its_clusters_with_outer_waters": [{"hydrogen_bonds_given_to_the_outer_waters": 7, "hydrogen_bonds_taken_from_them": 6, "ωB97M-V_charge_on_them_e": 0.09, "B3LYP-D4_bonds_to_the_centre_Å": {"carboxyl O of C₆H₆NO₆": [2.166, 2.169, 2.176], "amine N of C₆H₆NO₆": [2.546], "OH": [2.041], "H₂O": [2.267, 2.283, 2.328]}, "ωB97M-V_chemical_potential_less_that_with_no_outer_waters_kJ_per_mol": -32.4}], "the_first_cluster's_B3LYP-D4_atoms_Å": "Hf 0.000 0.000 0.000; N 0.807 2.356 0.527; C -0.149 3.319 -0.062; C -1.539 2.723 -0.196; O -1.574 1.453 -0.344; O -2.547 3.449 -0.211; C 2.131 2.482 -0.103; C 2.170 1.725 -1.422; O 1.285 0.795 -1.566; O 3.030 1.979 -2.274; C 0.851 2.474 1.998; C -0.199 1.598 2.668; O -0.604 1.860 3.813; O -0.591 0.577 2.002; H -0.178 4.261 0.504; H 0.164 3.563 -1.089; H 2.889 2.015 0.541; H 2.424 3.532 -0.260; H 0.741 3.518 2.330; H 1.820 2.107 2.362; O 1.722 -0.319 1.049; O -1.620 -1.415 0.716; O 0.710 -2.038 -0.744; O -1.135 -0.599 -1.942; H 2.505 -0.661 0.574; H -2.464 -0.990 1.051; H -1.875 -2.139 0.090; H 1.278 -2.611 -0.150; H 0.033 -2.625 -1.124; H -2.035 -0.198 -2.091; H -0.631 -0.534 -2.790; O -4.659 1.596 -0.164; H -4.378 1.007 0.570; H -3.980 2.310 -0.171; O 0.593 -0.245 -4.016; H 1.080 -1.048 -4.258; H 1.094 0.143 -3.264; O -3.630 0.313 -2.381; H -4.044 0.741 -1.587; H -4.227 -0.411 -2.621; O -2.628 -0.082 4.244; H -2.125 -0.909 4.079; H -1.947 0.625 4.158; O -3.791 -0.281 1.772; H -3.445 -0.122 2.692; H -4.516 -0.915 1.881; O -1.917 -3.225 -1.266; H -1.998 -2.513 -1.927; H -2.616 -3.866 -1.465; O -1.141 -2.341 3.366; H -1.483 -3.236 3.514; H -1.297 -2.154 2.415; O 2.280 -3.501 0.820; H 2.191 -4.483 0.825; H 2.070 -3.175 1.730; O 4.819 4.064 -1.889; H 5.457 3.993 -2.614; H 4.191 3.318 -2.032; O 4.023 -1.581 -0.156; H 3.541 -2.395 0.112; H 3.941 -1.552 -1.121; O 1.656 -2.082 3.087; H 1.657 -1.356 2.405; H 0.705 -2.223 3.282; O 2.027 -6.248 0.809; H 2.866 -6.698 0.621; H 1.424 -6.559 0.115"}], "notes_on_the_results": {"doubts": ["C₆H₉NO₆: In a cluster with outer waters: It has an imaginary wavenumber of 108i cm⁻¹, which was counted as real, so it may not be a minimum."]}, "run_times": ["a search by a learned potential (OrbMol-v2, with a cheap continuum), with single points by B3LYP-D4 in C-PCM water in PySCF, 2 runs (3 to 18 atoms): 18 to 164 s each on 8 vCPUs (AMD EPYC).", "relaxation of the likeliest forms by B3LYP-D4 in C-PCM water, in PySCF, 4 runs (18 to 22 atoms): 314 to 639 s each on 8 vCPUs (AMD EPYC).", "a search by a learned potential (OrbMol-v2, with a cheap continuum), with single points and forces by B3LYP-D4 in C-PCM water in PySCF (21 atoms): 214 s on 8 vCPUs (AMD EPYC).", "relaxation of the likeliest forms by B3LYP-D4 in C-PCM water, in PySCF (3 atoms): 17 s on 4 vCPUs (AMD EPYC).", "vibrations by B3LYP-D4 in C-PCM water, in PySCF, 2 runs (3 to 12 atoms): 5 to 464 s each on 4 vCPUs (AMD EPYC).", "def2-TZVPD single points in PySCF, in four functionals in SMD water, and in ωB97M-V also in C-PCM and a vacuum, 13 runs (3 to 22 atoms): 11 to 1,012 s each on 4 vCPUs (AMD EPYC).", "vibrations by B3LYP-D4 in C-PCM water, in PySCF, 5 runs (15 to 28 atoms): 211 to 1,464 s each on 16 vCPUs (AMD EPYC, Intel Xeon).", "a search for forms with more bound waters by a learned potential (OrbMol-v2, with a cheap continuum), with single points by B3LYP-D4 in C-PCM water in PySCF (21 atoms): 96 s on 8 vCPUs (AMD EPYC).", "a search of outer waters by a learned potential (OrbMol-v2, with a cheap continuum), 11 runs (51 to 67 atoms): 575 to 2,128 s each on 32 vCPUs (AMD EPYC, Intel Xeon).", "relaxation with outer waters by B3LYP-D4 in C-PCM water, in PySCF, 12 runs (51 to 58 atoms): 637 to 1,399 s each on 16 vCPUs (AMD EPYC, Intel Xeon).", "a search of outer waters by a learned potential (OrbMol-v2, with a cheap continuum), with a closed-shell stand-in for the centre, 5 runs (51 to 67 atoms): 645 to 2,483 s each on 32 vCPUs (AMD EPYC, Intel Xeon).", "vibrations with outer waters by B3LYP-D4 in C-PCM water, in PySCF, 20 runs (51 to 67 atoms): 1,506 to 4,616 s each on 32 vCPUs (AMD EPYC, Intel Xeon).", "def2-TZVPD single points in PySCF, in three functionals in SMD water, 3 runs (51 atoms): 943 to 1,152 s each on 16 vCPUs (AMD EPYC, Intel Xeon).", "a search by a learned potential (OrbMol-v2, with a cheap continuum), with single points by B3LYP-D4 in C-PCM water in PySCF, 2 runs (22 atoms): 309 to 352 s each on 16 vCPUs (AMD EPYC).", "a search by a learned potential (OrbMol-v2, with a cheap continuum), with single points and forces by B3LYP-D4 in C-PCM water in PySCF, 2 runs (22 to 40 atoms): 370 to 1,295 s each on 16 vCPUs (AMD EPYC).", "def2-TZVPD single points in PySCF, in three functionals in SMD water, 7 runs (58 to 64 atoms): 867 to 1,581 s each on 32 vCPUs (AMD EPYC, Intel Xeon).", "relaxation of the likeliest forms by B3LYP-D4 in C-PCM water, in PySCF (31 atoms): 1,843 s on 16 vCPUs (AMD EPYC).", "def2-TZVPD single points in PySCF, in four functionals in SMD water, and in ωB97M-V also in C-PCM and a vacuum, 4 runs (25 to 31 atoms): 829 to 1,248 s each on 8 vCPUs (AMD EPYC, Intel Xeon).", "vibrations by B3LYP-D4 in C-PCM water, in PySCF (31 atoms): 1,298 s on 32 vCPUs (AMD EPYC).", "relaxation with outer waters by B3LYP-D4 in C-PCM water, in PySCF, 4 runs (64 to 67 atoms): 980 to 1,871 s each on 32 vCPUs (AMD EPYC, Intel Xeon).", "def2-TZVPD single points in PySCF, in three functionals in SMD water (67 atoms): 1,353 s on 60 vCPUs (Intel Xeon)."]}